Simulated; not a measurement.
{"formula": "Tl4CeY3S8", "space_group": "R-3m", "property": "magnetic ground state among collinear orders", "method": {"name": "r²SCAN+rVV10", "program": "dft", "known_error": "On compounds of Ce, Yb and the actinides in our tests, it told rightly whether a magnet has a net moment or is an antiferromagnet in 29 of 41, and gave moments to 30 of 43 that have no magnetic order."}, "notes": ["The moments are spins alone, and a site's is that within a sphere whose radius is about 0.4 of its atom's shortest bond.", "The values with spin–orbit coupling rest on a further run, with no atom moved and the spins started along c. All the others leave it out. A small change in Ce's spin doesn't show that the coupling matters little.", "r²SCAN leaves the 4f electron of trivalent Ce at the Fermi level, which can make an insulator a metal. A partly filled 4f shell has several states in r²SCAN, and a calculation can end in one that is up to 0.1 eV per atom above the lowest.", "Beside the open 4f shell of trivalent Ce, Eu or Yb, the gap in r²SCAN+rVV10 usually opens at the 4f levels, and was 4 to 8 times too narrow in our tests on five oxides.", "With spin–orbit coupling a gap in r²SCAN+rVV10 is usually too narrow, so it needn't be nearer the real one than the gap without.", "The moment on Ce is the spin alone, without the orbital moment, which opposes the spin and is usually larger."], "caution": "Some of these results are doubtful; see the notes after them.", "values": {"magnetic_order": "ferromagnetic", "kind_of_order_is_decided_in_this_method": false, "net_moment_μB_per_formula_unit": 1.0, "magnetisation_T": 0.028, "site_moments_μB": {"Ce": 0.99}, "with_spin_orbit": {"sizes_of_spin_moments_μB": {"Ce": 0.97}, "net_spin_moment_μB_per_formula_unit": 0.99}, "without_it_on_the_same_k_points": {"sizes_of_spin_moments_μB": {"Ce": 0.98}, "net_spin_moment_μB_per_formula_unit": 1.0}, "list_of_orders": [{"order": "spins opposed in none of the Ce–Ce pairs at 8.09 Å and all at 8.78 Å", "energy_meV_per_magnetic_atom": -0.1}, {"order": "spins opposed in 2/3 of the Ce–Ce pairs at 8.09 Å and 1/3 at 8.78 Å", "energy_meV_per_magnetic_atom": 0.0}, {"order": "spins opposed in 2/3 of the Ce–Ce pairs at 8.09 Å and 2/3 at 8.78 Å", "energy_meV_per_magnetic_atom": 0.0}, {"order": "parallel spins", "energy_meV_per_magnetic_atom": 0}]}, "structure": {"cell": {"a": 8.09, "c": 22.318}, "sites": [["Tl", "3a", 0, 0, 0], ["Tl", "9e", 0.5, 0, 0], ["Ce", "3b", 0, 0, 0.5], ["Y", "9d", 0.5, 0, 0.5], ["S", "6c", 0, 0, 0.2331], ["S", "18h", 0.1622, 0.8378, 0.0992]], "relaxed_in": "r²SCAN+rVV10", "starting_structure": "a calculated one from the Alexandria database"}, "ground_state": {"method": "r²SCAN+rVV10", "program": "dft", "energy_above_hull_meV_per_atom": 5}, "notes_on_the_results": {"notes": ["By their coarse meshes of k-points, the list's energies can be several meV off.", "The magnetic order is undecided, since the lowest states are too close to rank with confidence. One of them has opposed spins and no net moment, and the values are for another. The spins lie 8.1 Å or more apart and hardly couple, so they would be paramagnetic at all but the lowest temperatures.", "No state is clearly lower than this one, of those found from five collinear starts. The list's distances and energies, per Ce, are from rougher runs with fewer k-points, on the structure relaxed from parallel spins. With the full k-points, and relaxed only where that promised a gain, the best other state lies 0.1 meV per Ce lower. That is so slight that parallel spins are shown by convention. The list leaves out the state without moments, which lies at +632."]}}